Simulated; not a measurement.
{"formula": "FeSn2F6", "space_group": "P-1", "property": "band gap", "method": {"name": "HSE06, without phonons or spin–orbit coupling, but for the values that name the coupling", "program": "dft", "known_error": "In our tests on 44 magnetic insulators of 3d metals, HSE06 missed the measured gap, mostly an edge of absorption, by 0.7 eV on average, and was usually too wide."}, "notes": ["Whether the gap is direct is judged in the zone of the magnetic cell, which is twice as large as the crystal's primitive cell and folds its bands.", "Excitations within a partly filled d shell can absorb light far below this gap.", "That is with the moments along c, and is only an estimate, since a magnet's band edges may be other states in the two methods.", "The remaining notes are on the crystal's structure and ground state.", "r²SCAN+U+rVV10 can choose the wrong magnetic order, or give one to a crystal that really has none."], "structure": {"cell": {"a": 4.205, "b": 5.938, "c": 5.981, "alpha": 61.4, "beta": 90.04, "gamma": 89.73}, "sites": [["Fe", "1a", 0, 0, 0], ["Sn", "2i", 0.1612, 0.3372, 0.3306], ["F", "2i", 0.2021, 0.3699, 0.8879], ["F", "2i", 0.2054, 0.8896, 0.7634], ["F", "2i", 0.2007, 0.7378, 0.3666]], "relaxed_in": "r²SCAN+U+rVV10 (U = 2.5 eV on Fe)", "starting_structure": "a calculated one from the Alexandria database"}, "values": {"band_gap_eV": 3.84, "gap_type": "indirect, but nearly direct", "least_direct_gap_eV": 3.86, "band_gap_with_spin_orbit_eV": 3.82, "sizes_of_the_largest_moments_within_atomic_spheres_μB": {"Fe": 3.47}}, "ground_state": {"method": "r²SCAN+U+rVV10", "program": "dft", "energy_above_hull_meV_per_atom": 81, "band_gap_eV": 3.26, "band_gap_with_spin_orbit_eV": 3.24, "magnetic_order": "antiferromagnetic"}, "notes_on_the_results": {"notes": ["The gap with spin–orbit coupling is HSE06's, less the 0.02 eV that the coupling takes from the gap in r²SCAN+U+rVV10 on this structure.", "The remaining notes are on the crystal's structure and ground state.", "Another structure of this formula, one from Alexandria in space group P2_1/c, lies 34 meV per atom below the crystal."]}, "run_times": {"this_property": ["HSE06 single point with band energies (18 atoms, 3×3×3 k-mesh, bands at 9 k-points, spin-polarised): 84 s on 16 vCPUs (AMD EPYC)."]}}